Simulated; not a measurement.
{"formula": "Pd4Pt15Ag", "space_group": "P4/mmm", "property": "electric field gradients and quadrupole couplings", "method": {"name": "r²SCAN", "program": "dft", "known_error": "In our tests on 74 crystals, 83 quadrupole couplings of various elements lay typically 10% from the measured ones, and within 25% four times in five, though small ones can be far off."}, "notes": ["Spin–orbit coupling is left out, which can move the gradients at and beside Pt. In our tests it moved some heavy elements' by next to nothing, and Bi's in Bi₂Se₃ by over half."], "caution": "Some of these results are doubtful; see the notes after them.", "values": {"sites": null}, "structure": {"cell": {"a": 3.932, "c": 19.731}, "sites": [["Pd", "2g", 0, 0, 0.202], ["Pd", "2g", 0, 0, 0.4007], ["Pt", "1c", 0.5, 0.5, 0], ["Pt", "2e", 0, 0.5, 0.5], ["Pt", "2h", 0.5, 0.5, 0.2011], ["Pt", "2h", 0.5, 0.5, 0.4007], ["Pt", "4i", 0, 0.5, 0.1017], ["Pt", "4i", 0, 0.5, 0.3012], ["Ag", "1a", 0, 0, 0]], "relaxed_in": "r²SCAN", "starting_structure": "a calculated one from the Alexandria database"}, "ground_state": {"method": "r²SCAN", "program": "dft", "energy_above_hull_meV_per_atom": 11, "magnetic_order": "none"}, "notes_on_the_results": {"notes": ["The gradients are for atoms at rest. Vzz is the tensor's principal value of largest size, in 10²¹ V/m², and η its asymmetry. A site's number counts its element's sites in the structure's order. None is given as a value, since a gradient at Pt didn't settle.", "At Pt1, Vzz = +1.52 along c and η = 0. A coarser mesh of k-points changes it by 5%.", "The gradient at Pt2 didn't settle, since its Vzz of about +0.15 changes by 0.25 on a coarser mesh of k-points.", "The gradient at Pt3 didn't settle, since its Vzz of about +0.25 changes by 0.10 on a coarser mesh of k-points.", "At Pt4, Vzz = +0.83 along c and η = 0. A coarser mesh of k-points changes it by 6%.", "At Pt5, Vzz = +1.20 at right angles to c and η = 0.16. A coarser mesh of k-points changes it by 22%.", "At Pt6, Vzz = +1.18 at right angles to c and η = 0.11. A coarser mesh of k-points changes it by 9%.", "By Löwdin's projections, Pt1's d orbitals hold 9.02 electrons, and dxy + dx²−y² − (dxz + dyz)/2 − dz² is +0.14, with z along the axis of Vzz; Pt5's d orbitals hold 8.98 electrons, and dxy + dx²−y² − (dxz + dyz)/2 − dz² is +0.10, with z along the axis of Vzz; Pt6's d orbitals hold 8.94 electrons, and dxy + dx²−y² − (dxz + dyz)/2 − dz² is +0.06, with z along the axis of Vzz. These counts move charge from anions to cations, so they compare only between sites with like neighbours, and to about 0.03 electron. A positive imbalance makes Vzz more positive, but uneven p orbitals, which aren't counted, often outweigh it.", "Vzz at other sites: Pd1 −1.36, Pd2 +0.39, Ag +0.66.", "At another element's site that isn't called unsure, a coarser mesh of k-points may change the gradient by up to a quarter, or by 0.04 × 10²¹ V/m² where it is small."]}, "run_times": {"this_property": ["r²SCAN single point with electric field gradients, 2 runs (20 atoms, 800 eV cutoff): 81 s (324 k-points) and 2.4 min (676 k-points) on 16 vCPUs (Intel Xeon).", "r²SCAN single point (20 atoms, 784 k-points): 69 s on 16 vCPUs (Intel Xeon).", "Together these used 78 vCPU-minutes."]}}